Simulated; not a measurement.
{"formula": "Re3Te4Cl", "space_group": "P-1", "property": "relaxed structure and formation energy", "method": {"name": "r²SCAN+rVV10", "program": "our DFT code", "known_error": "On layered crystals in our tests, it missed measured formation enthalpies by 0.08 eV per atom and volumes by 1.9% on average. Its competing phases and elements may have used any of our builds. Put on one zero, their energies agreed within 0.13 meV per atom in nine of ten, but about one magnetic run in fifty ended in another state."}, "notes": ["The values with spin–orbit coupling rest on a further run, with no atom moved. All the others leave it out. In our tests on six compounds, our DFT code and VASP differed by 0.01 eV per atom on average in the coupling's effect on the formation energy.", "The hull is built from a list of measured and predicted phases of these elements, in the same method. Most of those were relaxed by a learned potential and then loosely by DFT, which in a few left the potential's cell as it was.", "In our tests the cohesive energies of 22 transition metals missed by 0.4 eV per atom on average, and a compound carries its elements' errors in proportion.", "A label such as Re1 counts that element's sites, in the structure's order.", "The formation energy is relative to hcp Re, trigonal Te and Cl₂ molecules.", "Our list of phases has no other structure of this formula, so none was compared.", "Without spin–orbit coupling, a narrow gap in r²SCAN+rVV10 of a compound of Sb, Te, Hg or Tl can be too wide as well as too narrow.", "With spin–orbit coupling a gap in r²SCAN+rVV10 is usually too narrow, so it needn't be nearer the real one than the gap without."], "caution": "Some of these results are doubtful; see the notes after them.", "values": {"formation_energy_eV_per_atom": -0.315, "energy_above_hull_meV_per_atom": 0, "cohesive_energy_eV_per_atom": 4.73, "band_gap_eV": 0.61, "gap_is_direct": false, "least_direct_gap_eV": 0.92, "density_g_per_cm3": 9.02, "volume_Å3_per_atom": 25.41, "magnetic_order": "none", "formation_energy_with_spin_orbit_eV_per_atom": -0.278, "band_gap_with_spin_orbit_eV": 0.4, "least_direct_gap_with_spin_orbit_eV": 0.7, "dimensions_of_bonding": 2, "is_polar": false, "nearest_neighbours_Å": {"Re–Cl": 2.39, "Re–Re": 2.64, "Re–Te": 2.69}, "neighbours": {"Re1 and Re3": "4 Re at 2.64 to 2.70 Å and 5 Te at 2.70 to 2.80 Å", "Re2": "1 Cl at 2.39 Å, 4 Re at 2.64 to 2.70 Å and 4 Te (1 at 2.69, 1 at 2.70 and 2 at 2.71 Å)", "Te1 and Te2": "3 Re at 2.69 to 2.71 Å", "Te3 and Te4": "4 Re at 2.70 to 2.80 Å", "Cl": "1 Re at 2.39 Å"}, "lowest_mixture_of_other_formulas": [{"formula": "Re2Te5", "space_group": "Pbca", "share_of_atoms": 0.7, "formation_energy_eV_per_atom": -0.178}, {"formula": "ReCl3", "space_group": "R-3m", "share_of_atoms": 0.167, "formation_energy_eV_per_atom": -0.916, "structure_is_from": "the Materials Project"}, {"formula": "Re", "share_of_atoms": 0.133}], "energy_above_that_mixture_meV_per_atom": -37}, "structure": {"cell": {"a": 7.019, "b": 7.046, "c": 9.167, "alpha": 75.73, "beta": 67.73, "gamma": 85.73}, "sites": [["Re", "2i", 0.1088, 0.2579, 0.4642], ["Re", "2i", 0.166, 0.6303, 0.2841], ["Re", "2i", 0.2081, 0.5354, 0.5721], ["Te", "2i", 0.073, 0.3436, 0.1716], ["Te", "2i", 0.1583, 0.1625, 0.7517], ["Te", "2i", 0.2887, 0.9072, 0.3917], ["Te", "2i", 0.4954, 0.4144, 0.3038], ["Cl", "2i", 0.3708, 0.7956, 0.0132]], "relaxed_in": "r²SCAN+rVV10", "before_relaxation": {"source": "a guess, made by putting other elements into another crystal's structure, and relaxing or resizing it with learned potentials", "space_group": "P-1", "cell": {"a": 6.996, "b": 7.056, "c": 9.551, "alpha": 77.67, "beta": 71.34, "gamma": 85.98}, "sites": [["Re", "2i", 0.1005, 0.2588, 0.4672], ["Re", "2i", 0.148, 0.6203, 0.2982], ["Re", "2i", 0.2163, 0.536, 0.5632], ["Te", "2i", 0.0387, 0.3287, 0.1957], ["Te", "2i", 0.1802, 0.1705, 0.7336], ["Te", "2i", 0.2866, 0.9043, 0.3971], ["Te", "2i", 0.4806, 0.4023, 0.3116], ["Cl", "2i", 0.3313, 0.7724, 0.0444]]}}, "notes_on_the_results": {"notes": ["DFT reaches this structure both by itself and after a learned potential has taken the relaxation's first steps. No distortion of lower symmetry was looked for, except any that an order of spins or orbitals brings, so the crystal may be unstable against one.", "With a gap as narrow as this crystal's, r²SCAN+rVV10 can put the wrong valley lowest, as it does in Ge.", "Through their 5 Te, Re1 and Re3 each share edges with 5 Re, and corners with 3 Re (Re–Te–Re 129 to 131°). Through its 4 Te and 1 Cl, Re2 shares edges with 4 Re, and corners with 2 Re (Re–Te–Re 131°).", "The strongest bonds, judged by their lengths, form layers, and the shortest contact between those is Te–Cl at 3.37 Å.", "No moments survive from a start with parallel spins.", "The band gap is indirect, from Γ to the zone-boundary point k = (0, 0.5, 0.5). The least direct gap lies at Γ. Here k is in the reciprocal axes of the conventional cell."]}, "run_times": {"relaxation_and_ground_state": ["The learned potential PET-MAD, first guess at the structure, which DFT may not use (16 atoms): 18 s on 4 vCPUs (Intel Xeon).", "Our DFT code, r²SCAN+rVV10 single point, 5 runs (16 atoms): from 5 s (36 k-points) to 18 s (36 k-points, spin-polarised) on 16 vCPUs (Intel Xeon), summing to 65 s.", "Our DFT code, r²SCAN+rVV10 relaxation, 4 runs (16 atoms): from 13 s (24 k-points, 7 steps) to 32 s (48 k-points, 8 steps) on 16 vCPUs (Intel Xeon), summing to 89 s.", "Our DFT code, r²SCAN+rVV10 single point with band energies, 3 runs (16 atoms, 72 k-points): from 11 s (bands at 29 k-points) to 30 s (bands at 194 k-points) on 16 vCPUs (Intel Xeon), summing to 59 s.", "Our DFT code, r²SCAN+rVV10+SOC single point with band energies, 2 runs (16 atoms, 36 k-points): 24 s (bands at 13 k-points) and 34 s (with a search for the band edges over many further k-points) on 16 vCPUs (Intel Xeon).", "Together these used 73 vCPU-minutes."]}}